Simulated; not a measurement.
{"formula": "Pt2CrAl", "space_group": "P4/mmm", "property": "magnetocrystalline anisotropy and orbital moments", "method": {"name": "r²SCAN with spin–orbit coupling, in the projected form, by second variation, summed by tetrahedra", "program": "dft", "known_error": "On 20 ferromagnetic metals in our tests, given their measured structures and orders, it had the measured easy direction for 16 and the anisotropy constant within a factor of two for 10, but another order can reverse its sign. r²SCAN has no unique form for spins that can tilt. On 60 random magnets with small cells, in the DFT code but with smearing, older PAW data and coarser k-meshes, the spin–orbit part in its multicollinear form, which we trust less, differed from the projected form's by a median of 21%, and had the other sign for 6. In the projected form, second variation came within 10% of self-consistent runs for 56 of the 58 of those that had both."}, "notes": ["With so heavy an element, second variation can be a third off a self-consistent result.", "The anisotropy is for 0 K, and includes the dipolar energy. We haven't tested the orbital moments against measurements.", "The remaining notes are on the crystal's structure and ground state.", "r²SCAN puts the magnetic metals Cr, Fe and Co too low in energy beside many of their compounds, so one that has been made can seem unstable, most of all where that element is among its competing phases.", "r²SCAN can give a metal moments that are too large, or that the real one lacks, and can choose the wrong order."], "caution": "The crystal's structure or ground state is in some doubt; see the notes after the results.", "values": {"anisotropy_constant_MJ_per_m3": 9.38, "anisotropy_energy_meV_per_magnetic_atom": 3.4, "easy_axis": "c", "direction_is_clear_of_the_k_point_error": true, "orbital_moments_μB": {"spins along c": {"Cr": 0.048}, "spins along a": {"Cr": 0.038}}}, "structure": {"cell": {"a": 4, "c": 3.656}, "sites": [["Pt", "2e", 0, 0.5, 0.5], ["Cr", "1a", 0, 0, 0], ["Al", "1c", 0.5, 0.5, 0]], "relaxed_in": "r²SCAN", "starting_structure": "a calculated one from the Alexandria database"}, "ground_state": {"method": "r²SCAN", "program": "dft", "energy_above_hull_meV_per_atom": 61, "magnetic_order": "antiferromagnetic"}, "notes_on_the_results": {"notes": ["In the calculated order, spins are opposed in all of the Cr–Cr pairs at 3.66 Å and in all at 4.00 Å. The real crystal's pattern can be another.", "Spin–orbit coupling is added to the collinear state by second variation. In r²SCAN the spin moments within atomic spheres are Cr ±3.43 μB.", "The easy axis is c. Spins at right angles to it, along a, cost 3.42 meV per magnetic atom more, so K = 9.38 MJ/m³, to within about 0.37 from the k-points and how they are summed.", "In meV per magnetic atom, the energy along a less that along c is made of +3.16 from spin–orbit coupling in second variation with smearing, +0.27 from removing the smearing and −0.01 from the dipolar fields between the atoms (without a sample's shape). Half the change in each element's spin–orbit energy is Pt +3.35, Cr −0.61, Al +0.02. That splits what two elements cause together equally between them, and would add up to the first part if second order were exact.", "Orbital moments are means over a site's atoms, projected on orthogonalised (Löwdin) atomic orbitals, in second variation, and positive where parallel to the atom's spin.", "The dipolar part is summed over the spin density of the run without spin–orbit coupling. It leaves out each atom's field on itself, taking an atom to be all the points that lie nearest to it.", "In its projected form, r²SCAN sees the spin density only along the direction that is being tested, so a tilt of the spins away from that direction has no exchange field.", "The finest k-mesh has 2,744 points. The directions' energies are summed on it by tetrahedra, which have no smearing but converge more slowly with the k-mesh. The density, the spin and orbital moments and the elements' shares have a Gaussian smearing of 0.1 eV. The PAW data and the cutoff, of 627 eV, are the defaults of the DFT code.", "The remaining notes are on the crystal's structure and ground state.", "Another structure of this formula, one built by analogy with a form of Pt₂MnAl, in space group I4/mmm, lies 36 meV per atom below the crystal.", "Against the structure on which the magnetic orders were first compared, the lowest one's relaxation strains the crystal by up to 1.7%."]}, "run_times": {"this_property": ["r²SCAN single point (8 atoms, 7×7×7 k-mesh, spin-polarised): 14 s on 4 vCPUs (Intel Xeon).", "NumPy and SciPy, dipolar sum over the spin density: 4 s on 4 vCPUs (Intel Xeon).", "r²SCAN single point with force-theorem magnetic anisotropy, continued from the converged state (8 atoms, 7×7×7 k-mesh, 14×14×14 k-mesh for the non-self-consistent bands, spin-polarised): 2.6 min on 4 vCPUs (Intel Xeon).", "Together these used 12 vCPU-minutes."]}}